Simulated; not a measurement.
{"formula": "Na2S5", "space_group": "Pnma", "property": "phonon spectrum", "method": {"name": "harmonic phonons by finite displacements in r²SCAN", "program": "The DFT code for the forces and phonopy 4.13 for the interpolation, with our own scripts for the force constants and sums", "known_error": "In our tests of r²SCAN on insulators without moments, the highest optical frequency at Γ, without any longitudinal shift, was typically 1.3% from the measured one (91 crystals) and the entropy at 298 K 1.2% (62), with nine in ten within about 6 and 4%, but one soft polar mode was 30% too low."}, "notes": ["The force constants are from frozen waves at 8 distinct wavevectors, on a superlattice that is at least 11 Å across.", "The LO–TO splitting is from Born charges and ε∞ found by perturbation theory with r²SCAN.", "The optical frequencies at Γ are without the shift of the longitudinal modes.", "The sums over the modes are given whether or not the crystal survives to each temperature, and leave out anharmonicity and thermal expansion.", "An instability between the calculated wavevectors could be missed, as could a weak one to a uniform strain.", "The Debye temperature is that of a Debye spectrum with the same mean frequency, and can lie far from the usual one, which rests on the sound waves.", "The dispersion's lines are in the reciprocal axes of the conventional cell, and run from Γ up to the wave that doubles the primitive cell. A point with * is interpolated, which is least sure for the lowest branches, and can make a real mode imaginary. At ζ = 0 the longitudinal modes have their shift for that direction.", "Wavevectors q are in the reciprocal axes of the conventional cell.", "The remaining notes are on the crystal's structure and ground state.", "The gap in r²SCAN is typically 20 to 30% too narrow, by our tests."], "values": {"has_imaginary_modes": false, "highest_frequency_cm-1": 497, "optical_frequencies_at_gamma_cm-1": [39, 50, 57, 59, 62, 66, 68, 71, 74, 77, 78, 80, 83, 89, 92, 93, 101, 102, 104, 105, 105, 108, 110, 110, 110, 124, 127, 127, 134, 135, 137, 138, 138, 139, 139, 140, 144, 147, 151, 158, 159, 159, 159, 161, 167, 174, 174, 181, 184, 187, 191, 192, 204, 207, 213, 218, 219, 219, 223, 223, 227, 274, 277, 277, 283, 388, 388, 390, 390, 439, 439, 441, 442, 480, 482, 485, 488, 488, 492, 492, 494], "highest_longitudinal_frequency_at_gamma_cm-1": 497, "frequencies_at_zone_boundary_cm-1": {"q = (0, 1/2, 0)": [25, 25, 29, 29, 46, 46, 57, 57, 71, 71, 72, 72, 79, 79, 82, 82, 87, 87, 100, 100, 102, 102, 104, 104, 109, 109, 111, 111, 128, 128, 133, 133, 134, 134, 136, 136, 139, 139, 145, 145, 153, 153, 154, 154, 161, 161, 167, 167, 174, 174, 182, 182, 189, 189, 203, 203, 213, 213, 219, 219, 221, 221, 226, 226, 276, 276, 280, 280, 389, 389, 390, 390, 439, 439, 442, 442, 482, 482, 488, 488, 491, 491, 493, 493], "q = (1/2, 0, 0)": [42, 42, 43, 43, 57, 57, 58, 58, 72, 72, 77, 77, 78, 78, 80, 80, 93, 93, 94, 94, 96, 96, 101, 101, 107, 107, 112, 112, 122, 122, 127, 127, 136, 136, 138, 138, 139, 139, 146, 146, 157, 157, 158, 158, 165, 165, 170, 170, 171, 171, 180, 180, 187, 187, 201, 201, 210, 210, 217, 217, 221, 221, 225, 225, 276, 276, 282, 282, 388, 388, 390, 390, 440, 440, 441, 441, 481, 481, 486, 486, 490, 490, 494, 494], "q = (1/2, 1/2, 0)": [46, 46, 46, 46, 53, 53, 53, 53, 78, 78, 78, 78, 80, 80, 80, 80, 93, 93, 93, 93, 98, 98, 98, 98, 105, 105, 105, 105, 132, 132, 132, 132, 133, 133, 133, 133, 145, 145, 145, 145, 155, 155, 155, 155, 166, 166, 166, 166, 178, 178, 178, 178, 192, 192, 192, 192, 214, 214, 214, 214, 223, 223, 223, 223, 279, 279, 279, 279, 389, 389, 389, 389, 441, 441, 441, 441, 484, 484, 484, 484, 492, 492, 492, 492], "q = (1/2, 0, 1/2)": [53, 53, 59, 59, 61, 61, 68, 68, 71, 71, 78, 78, 80, 80, 81, 81, 88, 88, 88, 88, 96, 96, 102, 102, 105, 105, 111, 111, 121, 121, 128, 128, 132, 132, 139, 139, 140, 140, 151, 151, 156, 156, 162, 162, 163, 163, 169, 169, 170, 170, 178, 178, 188, 188, 191, 191, 209, 209, 215, 215, 221, 221, 227, 227, 276, 276, 278, 278, 390, 390, 390, 390, 440, 440, 440, 440, 482, 482, 484, 484, 492, 492, 494, 494], "q = (0, 1/2, 1/2)": [54, 54, 61, 61, 62, 62, 64, 64, 73, 73, 74, 74, 78, 78, 79, 79, 86, 86, 91, 91, 98, 98, 103, 103, 106, 106, 118, 118, 124, 124, 124, 124, 131, 131, 131, 131, 144, 144, 145, 145, 155, 155, 158, 158, 164, 164, 172, 172, 172, 172, 181, 181, 190, 190, 190, 190, 212, 212, 214, 214, 222, 222, 227, 227, 275, 275, 279, 279, 389, 389, 391, 391, 440, 440, 441, 441, 482, 482, 485, 485, 494, 494, 494, 494], "q = (1/2, 1/2, 1/2)": [56, 56, 56, 56, 67, 67, 67, 67, 71, 71, 71, 71, 84, 84, 84, 84, 87, 87, 87, 87, 101, 101, 101, 101, 106, 106, 106, 106, 123, 123, 123, 123, 136, 136, 136, 136, 147, 147, 147, 147, 158, 158, 158, 158, 166, 166, 166, 166, 175, 175, 175, 175, 188, 188, 188, 188, 213, 213, 213, 213, 224, 224, 224, 224, 277, 277, 277, 277, 390, 390, 390, 390, 440, 440, 440, 440, 483, 483, 483, 483, 493, 493, 493, 493], "q = (0, 0, 1/2)": [56, 56, 58, 58, 61, 61, 66, 66, 71, 71, 72, 72, 78, 78, 81, 81, 91, 91, 92, 92, 93, 93, 96, 96, 119, 119, 119, 119, 122, 122, 122, 122, 126, 126, 130, 130, 144, 144, 148, 148, 156, 156, 159, 159, 165, 165, 171, 171, 172, 172, 181, 181, 188, 188, 191, 191, 211, 211, 215, 215, 220, 220, 228, 228, 275, 275, 279, 279, 389, 389, 391, 391, 440, 440, 441, 441, 482, 482, 485, 485, 492, 492, 495, 495]}, "dispersion_cm-1": {"(ζ, 0, 0)": {"ζ = 0": [0, 0, 0, 39, 50, 57, 59, 62, 66, 68, 71, 74, 77, 78, 80, 84, 89, 93, 93, 101, 102, 104, 105, 105, 108, 110, 110, 113, 125, 127, 127, 134, 135, 137, 137, 138, 139, 140, 141, 144, 147, 151, 158, 159, 159, 159, 161, 167, 174, 181, 184, 187, 190, 191, 192, 207, 213, 214, 218, 219, 219, 223, 223, 229, 274, 277, 281, 283, 388, 388, 390, 390, 439, 440, 441, 442, 480, 482, 485, 488, 488, 492, 492, 496], "ζ = 1/4*": [23, 24, 40, 49, 53, 53, 58, 58, 65, 67, 69, 73, 79, 80, 83, 87, 91, 93, 93, 95, 100, 100, 102, 105, 107, 110, 110, 115, 126, 126, 127, 132, 132, 132, 136, 138, 139, 140, 144, 146, 148, 153, 159, 159, 162, 163, 164, 166, 174, 178, 184, 185, 186, 189, 193, 208, 210, 212, 217, 218, 220, 223, 224, 227, 275, 277, 281, 282, 388, 388, 390, 390, 440, 440, 441, 442, 481, 482, 485, 487, 489, 491, 493, 495], "ζ = 1/2": [42, 42, 43, 43, 57, 57, 58, 58, 72, 72, 77, 77, 78, 78, 80, 80, 93, 93, 94, 94, 96, 96, 101, 101, 107, 107, 112, 112, 122, 122, 127, 127, 136, 136, 138, 138, 139, 139, 146, 146, 157, 157, 158, 158, 165, 165, 170, 170, 171, 171, 180, 180, 187, 187, 201, 201, 210, 210, 217, 217, 221, 221, 225, 225, 276, 276, 282, 282, 388, 388, 390, 390, 440, 440, 441, 441, 481, 481, 486, 486, 490, 490, 494, 494]}, "(0, ζ, 0)": {"ζ = 0": [0, 0, 0, 39, 50, 58, 59, 62, 66, 68, 71, 74, 77, 78, 81, 83, 89, 93, 96, 101, 102, 104, 105, 105, 108, 110, 110, 110, 124, 127, 127, 135, 135, 137, 137, 138, 139, 139, 140, 143, 147, 151, 158, 159, 159, 161, 167, 167, 174, 177, 181, 184, 187, 192, 202, 204, 207, 213, 218, 219, 223, 223, 224, 227, 274, 277, 277, 283, 388, 390, 390, 390, 439, 439, 441, 442, 480, 485, 488, 488, 489, 492, 492, 494], "ζ = 1/4*": [13, 15, 24, 35, 42, 58, 58, 64, 66, 68, 70, 75, 78, 80, 80, 82, 86, 94, 97, 99, 102, 103, 104, 105, 108, 110, 111, 111, 127, 127, 129, 134, 134, 135, 136, 138, 139, 139, 142, 146, 148, 151, 157, 157, 160, 161, 167, 168, 174, 176, 181, 183, 188, 191, 202, 203, 209, 215, 217, 220, 222, 223, 224, 227, 275, 277, 278, 282, 388, 389, 390, 390, 439, 439, 441, 442, 481, 484, 488, 489, 489, 492, 492, 493], "ζ = 1/2": [25, 25, 29, 29, 46, 46, 57, 57, 71, 71, 72, 72, 79, 79, 82, 82, 87, 87, 100, 100, 102, 102, 104, 104, 109, 109, 111, 111, 128, 128, 133, 133, 134, 134, 136, 136, 139, 139, 145, 145, 153, 153, 154, 154, 161, 161, 167, 167, 174, 174, 182, 182, 189, 189, 203, 203, 213, 213, 219, 219, 221, 221, 226, 226, 276, 276, 280, 280, 389, 389, 390, 390, 439, 439, 442, 442, 482, 482, 488, 488, 491, 491, 493, 493]}, "(0, 0, ζ)": {"ζ = 0": [0, 0, 0, 39, 50, 57, 59, 62, 66, 68, 71, 74, 77, 78, 80, 83, 89, 93, 94, 101, 102, 104, 105, 105, 108, 110, 110, 110, 124, 127, 128, 134, 135, 137, 137, 139, 139, 140, 143, 145, 147, 151, 158, 159, 159, 159, 167, 172, 174, 174, 184, 185, 187, 191, 200, 204, 207, 213, 218, 219, 219, 223, 227, 229, 274, 277, 277, 284, 388, 388, 390, 390, 439, 439, 441, 442, 480, 482, 485, 488, 488, 492, 494, 497], "ζ = 1/4*": [29, 36, 48, 51, 53, 57, 62, 64, 71, 72, 74, 75, 77, 82, 83, 85, 89, 89, 91, 92, 92, 100, 101, 102, 108, 108, 109, 121, 121, 125, 129, 129, 134, 135, 135, 137, 138, 142, 145, 146, 154, 155, 157, 159, 162, 162, 170, 170, 171, 172, 182, 183, 187, 190, 196, 197, 210, 213, 216, 217, 219, 224, 227, 228, 274, 276, 280, 280, 388, 389, 390, 391, 439, 439, 441, 442, 481, 483, 483, 487, 490, 492, 494, 496], "ζ = 1/2": [56, 56, 58, 58, 61, 61, 66, 66, 71, 71, 72, 72, 78, 78, 81, 81, 91, 91, 92, 92, 93, 93, 96, 96, 119, 119, 119, 119, 122, 122, 122, 122, 126, 126, 130, 130, 144, 144, 148, 148, 156, 156, 159, 159, 165, 165, 171, 171, 172, 172, 181, 181, 188, 188, 191, 191, 211, 211, 215, 215, 220, 220, 228, 228, 275, 275, 279, 279, 389, 389, 391, 391, 440, 440, 441, 441, 482, 482, 485, 485, 492, 492, 495, 495]}}, "density_of_states": {"bin_width_cm-1": 25, "percent_of_modes": [0, 3, 10, 13, 9, 13, 11, 7, 8, 2, 0, 4, 0, 0, 0, 5, 0, 5, 0, 10]}, "mean_frequency_cm-1": 199, "mean_frequency_by_element_cm-1": {"Na": 142, "S": 221}, "debye_temperature_of_the_mean_frequency_K": 382, "widest_gap_cm-1": 104, "branch_groups": [{"branches": 64, "range_cm-1": [0, 229], "kinetic_energy_percent": {"S": 63, "Na": 37}}, {"branches": 4, "range_cm-1": [274, 284], "kinetic_energy_percent": {"S": 97}}, {"branches": 4, "range_cm-1": [388, 391], "kinetic_energy_percent": {"S": 100}}, {"branches": 4, "range_cm-1": [439, 442], "kinetic_energy_percent": {"S": 100}}, {"branches": 8, "range_cm-1": [480, 497], "kinetic_energy_percent": {"S": 100}}], "zero_point_energy_meV_per_atom": 37.0, "vibrational_free_energy_meV_per_atom": {"50 K": 36, "100 K": 32, "200 K": 13, "298 K": -16, "600 K": -147, "1000 K": -379}, "vibrational_entropy_J_per_K_mol_atoms": {"50 K": 4.1, "100 K": 11.8, "200 K": 24.2, "298 K": 32.8, "600 K": 49.3, "1000 K": 61.8}, "isochoric_heat_capacity_J_per_K_mol_atoms": {"50 K": 7.6, "100 K": 14.7, "200 K": 20.5, "298 K": 22.6, "600 K": 24.3, "1000 K": 24.7}, "isochoric_specific_heat_at_298_K_J_per_g_K": 0.766, "mean_on_site_force_constant_N_per_m": {"Na": 30, "S": 137}, "rms_displacement_along_one_axis_at_298_K_Å": {"Na": 0.166, "S": 0.15}, "rms_displacement_along_one_axis_at_0_K_Å": {"Na": 0.077, "S": 0.064}, "rms_displacement_by_axis_at_298_K_Å": {"Na": {"a": 0.172, "b": 0.158, "c": 0.169}, "S": {"a": 0.153, "b": 0.144, "c": 0.153}}}, "structure": {"cell": {"a": 7.689, "b": 14.558, "c": 5.806}, "sites": [["Na", "4a", 0, 0, 0], ["Na", "4c", 0.0542, 0.25, 0.2085], ["S", "4c", 0.3591, 0.25, 0.7252], ["S", "8d", 0.0424, 0.6342, 0.3877], ["S", "8d", 0.2031, 0.6027, 0.6617]], "relaxed_in": "r²SCAN", "starting_structure": "a measured one from the Crystallography Open Database"}, "measured": ["The measured highest Raman-active phonon that isn't an LO mode is 488 cm⁻¹, by Raman spectroscopy, on a powder (Zhang, thesis, 2019).", "A measured frequency includes anharmonicity, which a harmonic one leaves out, and a mode that the measurement doesn't see can lie higher."], "ground_state": {"method": "r²SCAN", "program": "dft", "energy_above_hull_meV_per_atom": 0, "magnetic_order": "none"}, "notes_on_the_results": {"notes": ["The zone's boundary is listed only where a wave doubles the cell. The softest mode there has 79% of its kinetic energy on S and 21% on Na, and moves the atoms mostly along a."]}, "run_times": {"this_property": ["r²SCAN single point, 108 runs: from 8 s (28 atoms, 48 k-points) to 46 s (56 atoms, 24 k-points) on 16 vCPUs, summing to 48 min.", "r²SCAN DFPT permittivity and Born charges with their ground state (28 atoms, 24 k-points, further k-points of its own for the field's response): 36 s on 16 vCPUs (AMD EPYC).", "phonopy, phonon spectrum and thermal properties from given force constants (28 atoms): 5 s on 4 vCPUs (AMD EPYC).", "phonopy, phonon density of states from given force constants (28 atoms): 3 s on 4 vCPUs (AMD EPYC).", "phonopy, phonon dispersion from given force constants (28 atoms): 2 s on 4 vCPUs (AMD EPYC).", "Together these used 13 vCPU-hours."]}}